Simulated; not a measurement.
{"formula": "Cs3LaBi2O6", "space_group": "P-3m1", "property": "orbital make-up of the electronic states", "method": {"name": "r²SCAN+rVV10, with Löwdin's projections of the states", "program": "our DFT code", "known_error": "In our tests on 61 crystals, our DFT code and VASP agreed within 0.05 eV on a centre and 1 point on a share nine times in ten, but another choice of orbitals often changes a share by 10 to 60% of itself, and typically moves a centre by 0.1 eV, or by 0.3 for an early metal's d and 0.7 for a metal's p."}, "notes": ["Our DFT code projects the states on free atoms' orbitals, made orthogonal by Löwdin's method, and our own script averages over energy, so counts and shares are approximate.", "A shell's centre is the mean energy of the middle 80% of its filled states, over all its element's atoms, and its marks are the means around their 10% and 90% points. Its count includes its share of the bonds, so a formally empty shell has one too.", "What a shell has below the lowest energy that is counted, as in the 2s bands of N, O and F, is left out, so its count can be short.", "Energies are from the valence-band top, and states are counted down to −12 eV, or −17 for Cs 5p and Bi 6s. A shell may have gaps between its marks, so its centre is a mean and needn't be a level. Weight in a distant band can pull a mark far out, and the centre too.", "The shares of the highest filled and the lowest empty state are means over any states that are degenerate with them. Those within 0.3 eV can differ, since a flatter band nearby can outweigh that state.", "The rest of the states lies in shells that aren't named, such as most elements' outer s, or in no orbital, as between the atoms. At the lowest empty state it is so large that the named shells are a poor description. Most metals' empty p shells aren't projected on, so their neighbours' counts and shares take in part of that weight.", "The empty d shell of Cs isn't projected on, so the other atoms' shares take in part of that weight.", "The d shell of La is wide enough to take in part of the neighbours' states, so its weight in the filled states can be too high.", "The f shell of La is empty in the free atom, so its count is mixed in from other states, and its weight in the filled states depends much on the projection.", "These states are calculated without spin–orbit coupling, which would split Bi 6p and Cs 5p.", "The remaining notes are on the crystal's structure and ground state.", "Without spin–orbit coupling, a wide gap in r²SCAN+rVV10 of an oxide of Bi is typically within about 10% of the measured edge of absorption.", "With spin–orbit coupling a gap in r²SCAN+rVV10 is usually too narrow, so it needn't be nearer the real one than the gap without."], "values": {"filled_shells": {"Cs 5p": {"electrons_per_atom": 5.9, "centre_eV": -6.95, "lower_mark_eV": -7.4, "upper_mark_eV": -6.2}, "La 5d": {"electrons_per_atom": 1.3, "centre_eV": -2.1, "lower_mark_eV": -5.8, "upper_mark_eV": -0.7}, "La 4f": {"electrons_per_atom": 0.3, "centre_eV": -1.14, "lower_mark_eV": -3.3, "upper_mark_eV": -0.3}, "Bi 6s": {"electrons_per_atom": 1.4, "centre_eV": -8.21, "lower_mark_eV": -9.3, "upper_mark_eV": -3.3}, "Bi 6p": {"electrons_per_atom": 1.8, "centre_eV": -2.47, "lower_mark_eV": -4.7, "upper_mark_eV": -1.0}, "O 2p": {"electrons_per_atom": 5.0, "centre_eV": -1.25, "lower_mark_eV": -3.3, "upper_mark_eV": -0.4}}, "shares_within_0.3_eV_of_the_valence_band_top_percent": {"O 2p": 78, "Bi 6p": 7, "Bi 6s": 5, "La 4f": 1, "La 5d": 1, "the rest": 7}, "shares_within_0.3_eV_of_the_conduction_band_bottom_percent": {"Bi 6p": 41, "O 2p": 18, "La 5d": 2, "Bi 6s": 1, "La 4f": 1, "the rest": 36}, "shares_of_the_highest_filled_state_percent": {"O 2p": 73, "Bi 6p": 11, "Bi 6s": 7, "La 4f": 2, "the rest": 8}, "shares_of_the_lowest_empty_state_percent": {"Bi 6p": 37, "O 2p": 16, "La 5d": 1, "La 4f": 1, "the rest": 45}}, "structure": {"cell": {"a": 6.459, "c": 7.799}, "sites": [["Cs", "1a", 0, 0, 0], ["Cs", "2d", "1/3", "2/3", 0.3465], ["La", "1b", 0, 0, 0.5], ["Bi", "2d", "1/3", "2/3", 0.8124], ["O", "6i", 0.1737, 0.8263, 0.6834]], "relaxed_in": "r²SCAN+rVV10", "starting_structure": "a calculated one from the Alexandria database"}, "ground_state": {"method": "r²SCAN+rVV10", "program": "our DFT code", "energy_above_hull_meV_per_atom": 0, "magnetic_order": "none"}, "notes_on_the_results": {"notes": ["The highest energy at which Cs 5p holds most of the states is −6.53 eV, and the next band begins 3.25 eV above that."]}, "run_times": {"this_property": ["Our DFT code, r²SCAN+rVV10 single point with density of states (12 atoms, 100 k-points, 700-point k-mesh for the density of states): 23 s on 16 vCPUs (Intel Xeon)."]}}